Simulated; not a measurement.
{"formula": "SmAgPb", "space_group": "P6_3mc", "property": "band gap", "method": {"name": "HSE06, without phonons or spin–orbit coupling", "program": "our DFT code", "known_error": "In our tests HSE06 closed several narrow gaps, of up to 0.3 eV, and an optical one of 0.75 eV. A zero can also be false where the real crystal has a lower symmetry."}, "notes": ["The remaining notes are on the crystal's structure and ground state.", "Sm is calculated as trivalent, with its 4f electrons held in the core, so their moment and levels are left out. Its PAW file is pslibrary's, regenerated with an added f projector that was set by agreement with VASP.", "The ground state's values with spin–orbit coupling are our DFT code's without it, plus the changes that VASP finds in r²SCAN, since our DFT code can't add it with our PAW files that hold 4f electrons in the core."], "caution": "The crystal's structure or ground state is in some doubt; see the notes after the results.", "values": {"band_gap_eV": 0.0}, "structure": {"cell": {"a": 4.818, "c": 7.634}, "sites": [["Sm", "2a", 0, 0, 0], ["Ag", "2b", "1/3", "2/3", 0.1863], ["Pb", "2b", "1/3", "2/3", 0.7814]], "relaxed_in": "r²SCAN", "starting_structure": "a calculated one from the Materials Project"}, "ground_state": {"method": "r²SCAN", "program": "our DFT code", "energy_above_hull_meV_per_atom": 0, "band_gap_eV": 0.0, "band_gap_with_spin_orbit_eV": 0.0, "magnetic_order_without_4f_moments": "none"}, "notes_on_the_results": {"notes": ["The remaining notes are on the crystal's structure and ground state.", "Learned potentials relaxed some other structures of this formula and put them higher, and DFT didn't calculate them, so one may still be lower."]}, "run_times": {"this_property": ["Our DFT code, HSE06 single point with band energies (6 atoms, 144 k-points, bands at 2 k-points): 77 s on 16 vCPUs (AMD EPYC)."]}}